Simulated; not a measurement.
{"formula": "DyCuW2O8", "space_group": "P-1", "property": "Seebeck coefficient against doping and temperature", "of": {"carriers": "holes"}, "method": {"name": "Boltzmann equation at a constant relaxation time, on r²SCAN's bands with spin–orbit coupling", "program": "VASP 6.6.1 and BoltzTraP2 26.3.1", "known_error": "In our only tests with gaps over 1 eV in r²SCAN, on three oxides and TiCoSb, whose gaps reach 2.2 eV, it fell short of all 14 measured coefficients, typically by a third."}, "notes": ["The bands are VASP's, with its own PAW files, since our DFT code can't give spin–orbit coupling with the PAW files that we made to hold 4f in the core. So their gap without the coupling can differ from the ground state's.", "Each mass is that of one parabolic band with as many holes and the same conductivity or Seebeck coefficient. Those are of the holes alone, and count the undoped crystal's own among them.", "The values without an axis are for grains of all orientations side by side. In so low a symmetry the axes are the conductivity's principal ones, which are found anew at each doping and temperature.", "While one sign of carrier conducts, the coefficient depends on how the relaxation time changes with energy, and not on its length. The second set of values has scattering in proportion to the density of states, which in doped crystals missed measurements by more, nearly always falling short, and sometimes had the wrong sign.", "The highest power factor is sought among the dopings of 10¹⁷ to 10²¹ per cm³ that give the coefficient the carriers' own sign, and leave the Fermi level within 0.5 eV of the gap.", "Doping only moves the Fermi level in the static crystal's bands, which is crude at 10²¹ per cm³. Phonon drag and polarons are left out, and whether the crystal can be so doped or so heated isn't calculated.", "The remaining notes are on the crystal's structure and ground state.", "Dy is calculated as trivalent, with its 4f electrons held in the core, so their moment and levels are left out. Its PAW file is pslibrary's, regenerated with an added f projector that was set by agreement with VASP.", "r²SCAN binds monovalent Cu in oxides too weakly against divalent Cu and the metal, by about 0.1 eV for each Cu atom in our test against measurement. So it makes Cu₂O unstable against CuO and Cu, though the real one is stable.", "r²SCAN puts Cu's and Ag's filled d levels too high, so such a compound's gap is typically 0.8 to 1.5 eV too narrow, and can close.", "The ground state's values with spin–orbit coupling are our DFT code's without it, plus the changes that VASP finds in r²SCAN, since our DFT code can't add it with our PAW files that hold 4f electrons in the core."], "caution": "Some of these results are doubtful; see the notes after them.", "structure": {"cell": {"a": 5, "b": 6.012, "c": 6.029, "alpha": 109.62, "beta": 91.91, "gamma": 113.22}, "sites": [["Dy", "1a", 0, 0, 0], ["Cu", "1f", 0.5, 0, 0.5], ["W", "2i", 0.2436, 0.4797, 0.6715], ["O", "2i", 0.0061, 0.2544, 0.7868], ["O", "2i", 0.0327, 0.6936, 0.6687], ["O", "2i", 0.4563, 0.2954, 0.5238], ["O", "2i", 0.4907, 0.2661, 0.0711]], "relaxed_in": "r²SCAN", "starting_structure": "a calculated one from the Materials Project"}, "values": {"net_doping_per_cm3": [1e+18, 1e+19, 1e+20, 1e+21], "seebeck_coefficient_microvolt_per_K": {"300 K": [658, 460, 268, 111], "600 K": [750, 552, 355, 165], "900 K": [483, 581, 386, 188]}, "seebeck_coefficient_with_scattering_by_density_of_states_microvolt_per_K": {"300 K": [582, 384, 192, 43], "600 K": [683, 485, 288, 106], "900 K": [284, 529, 338, 145]}, "seebeck_coefficient_by_axis_microvolt_per_K": {"best conducting": {"300 K": [664, 466, 275, 117], "600 K": [755, 556, 359, 168], "900 K": [515, 583, 388, 190]}, "second": {"300 K": [660, 462, 270, 107], "600 K": [750, 551, 354, 164], "900 K": [627, 581, 385, 186]}, "third": {"300 K": [628, 430, 237, 86], "600 K": [732, 534, 338, 156], "900 K": [61, 564, 379, 184]}}, "conductivity_over_relaxation_time_1e18_per_ohm_m_s": {"300 K": [0.0072, 0.072, 0.69, 5.3], "600 K": [0.0046, 0.046, 0.45, 3.9], "900 K": [0.0042, 0.033, 0.32, 2.9]}, "conductivity_over_relaxation_time_by_axis_1e18_per_ohm_m_s": {"best conducting": {"300 K": [0.011, 0.11, 1.1, 9.0], "600 K": [0.0076, 0.076, 0.75, 6.6], "900 K": [0.0068, 0.055, 0.54, 4.9]}, "second": {"300 K": [0.0074, 0.073, 0.71, 5.4], "600 K": [0.0048, 0.048, 0.47, 4.0], "900 K": [0.0039, 0.034, 0.33, 2.9]}, "third": {"300 K": [0.0029, 0.029, 0.27, 1.6], "600 K": [0.0015, 0.015, 0.15, 1.2], "900 K": [0.0019, 0.01, 0.1, 0.87]}}, "undoped_seebeck_coefficient_microvolt_per_K": {"600 K": -579, "900 K": -439}, "undoped_seebeck_coefficient_with_scattering_by_density_of_states_microvolt_per_K": {"600 K": -780, "900 K": -568}, "undoped_seebeck_coefficient_by_axis_microvolt_per_K": {"best conducting": {"600 K": -549, "900 K": -412}, "second": {"600 K": -980, "900 K": -698}, "third": {"600 K": 12, "900 K": -111}}, "undoped_conductivity_over_relaxation_time_1e18_per_ohm_m_s": {"600 K": 3.7e-05, "900 K": 0.0037}, "undoped_conductivity_over_relaxation_time_by_axis_1e18_per_ohm_m_s": {"best conducting": {"600 K": 5.7e-05, "900 K": 0.0056}, "second": {"600 K": 3.4e-05, "900 K": 0.0033}, "third": {"600 K": 2e-05, "900 K": 0.0021}}, "undoped_carriers_of_each_sign_per_cm3": {"600 K": 2100000000000000.0, "900 K": 2.7e+17}, "fermi_level_below_the_valence_band_top_eV": {"300 K": [-0.13, -0.07, -0.01, 0.08], "600 K": [-0.34, -0.22, -0.1, 0.04], "900 K": [-0.56, -0.39, -0.21, -0.02]}, "conductivity_mass_in_electron_masses": {"300 K": [3.9, 3.9, 4.1, 5.3], "600 K": [6.1, 6.1, 6.2, 7.2], "900 K": [8.6, 8.6, 8.7, 9.8]}, "seebeck_mass_in_electron_masses": {"300 K": [3.6, 3.6, 3.7, 4.1], "600 K": [3.7, 3.7, 3.7, 3.5], "900 K": [3.1, 3.1, 3.1, 2.9]}, "highest_power_factor_over_relaxation_time_1e10_W_per_m_K2_s": {"300 K": 7.0, "600 K": 11, "900 K": 10}, "doping_at_that_power_factor_per_cm3": {"300 K": 5e+20, "600 K": 8e+20, "900 K": 9e+20}, "seebeck_coefficient_at_that_power_factor_microvolt_per_K": {"300 K": 147, "600 K": 184, "900 K": 195}, "gap_of_these_bands_eV": 1.29}, "ground_state": {"method": "r²SCAN", "program": "our DFT code", "energy_above_hull_meV_per_atom": 27, "magnetic_order_without_4f_moments": "none"}, "notes_on_the_results": {"notes": ["The undoped crystal's own electrons and holes change the coefficient by 10 μV/K or more up to 10¹⁸ per cm³ at 900 K, and the second set's often at heavier doping and lower temperature too. Those values hang on the gap, and on giving electrons and holes the same relaxation time. r²SCAN usually makes a gap too narrow. In our DFT code and without spin–orbit coupling, HSE06 gives these bands a gap of 2.37 eV.", "The bands have a gap of 1.29 eV, against a gap of 1.33 eV without spin–orbit coupling. The 4f electrons of Dy are held in the core. That leaves out their moments, which would scatter the carriers, and their levels, which may lie in the gap and trap them.", "Within 0.3 eV of their top, the valence bands have maxima at the zone-boundary point k = (0.5, −0.5, 0) (one valley). Here k is in the reciprocal axes of the conventional cell. Valleys with a barrier of under 15 meV between them count as one. Where two bands cross, the interpolation can make the crossing look like a valley.", "The sums count the calculated bands' states within 1.2 eV of the band edges, with BoltzTraP2's limit on the Fermi function's argument (fd._FD_XMAX) set to 60. For the second set, our script finds the mean squared velocity at each energy in bins of 0.005 meV, on up to eight randomly shifted k-meshes.", "BoltzTraP2 interpolated the bands from 324 k-points that symmetry leaves distinct, and misses further points near the edges by about 1 meV. As a check, the sums were repeated with those further points in the interpolation, with other random shifts. That changes the given tables of Seebeck coefficients and conductivities by 1% or less, with a coefficient's size taken as at least 86 μV/K and at most 500.", "The undoped values hang on the gap, and the coefficient above all on the assumption that electrons and holes have the same relaxation time. At 600 K they hold only for a perfect crystal, since a real one's defects can outnumber so few carriers. At 300 K so few carriers cross the gap that they aren't given."]}, "run_times": {"this_property": ["VASP, r²SCAN single point (12 atoms, 36 k-points, light settings): 98 s on 4 vCPUs (Intel Xeon).", "VASP, r²SCAN single point (12 atoms, 150 k-points): 1.9 min on 16 vCPUs (AMD EPYC).", "VASP, r²SCAN single point with band energies (12 atoms, 64 k-points, bands at 331 k-points): 5.6 min on 16 vCPUs (Intel Xeon).", "VASP, r²SCAN+SOC single point with band energies, 2 runs (12 atoms, 64 k-points): 29 min (bands at 128 k-points) and 54 min (bands at 236 k-points) on 16 vCPUs (AMD EPYC).", "BoltzTraP2, band interpolation and Boltzmann transport, 2 runs (12 atoms, 10 bands): 15 s (324 irreducible k-points) and 15 s (364 irreducible k-points) on 4 vCPUs (AMD EPYC).", "BoltzTraP2, band interpolation and search for valleys (12 atoms, 10 bands, 324 irreducible k-points): 2 s on 4 vCPUs (AMD EPYC).", "Together these used 25 vCPU-hours."]}}